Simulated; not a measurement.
{"formula": "Ca3Zn2Ga9", "space_group": "Immm", "property": "optical response and colour of a metal", "method": {"name": "r²SCAN", "program": "dft", "known_error": "In our tests on 21 metals, its reflectance near 633 nm missed the measured one by 4 percentage points in the median, but by 19 to 28 in copper, TiN and AuAl₂, and in an earlier test by 38 in VN."}, "notes": ["The spectrum is that of independent particles, without local fields or spin–orbit coupling. The free electrons' damping isn't calculated, but taken as 0.1 eV. The transitions between bands are smeared by 0.1 eV, and their lifetimes, which would smooth peaks and dips, are left out.", "A reflectance is a flat surface's at normal incidence, and the colour is that of its mirror reflection in daylight. They and ε are means over polarisations. The film is free-standing and has that mean ε, and the sunlight is AM1.5G. The sphere is far smaller than the wavelength, and a value for a range is a mean over photon energy. The dip is the lowest clear local minimum from 390 to 750 nm, and its place is only rough.", "The lowest plasmon is taken as the first energy at which ε₁ rises through zero with an ε₂ under 2, or under 5 if that zero is sharp. The strongest peak of energy loss can lie far higher. Over 8 eV ε₁ often grazes zero, so the plasmon can be many eV wide, and another zero could have counted. Its energy hasn't been tested against measurement."], "values": {"unscreened_plasma_energy_of_free_electrons_eV": 5.01, "least_unscreened_plasma_energy_over_polarisations_eV": 4.6, "polarisation_of_plasmon_and_onset": "along a", "lowest_plasmon_eV": 13.39, "interband_onset_eV": null, "reflectance_percent": {"450 nm": 64, "550 nm": 65, "633 nm": 61, "650 nm": 60}, "permittivity_at_633_nm": {"ε1": 0.32, "ε2": 30}, "dip_in_reflectance": {"wavelength_nm": 700, "reflectance_percent": 59}, "interband_ε2": {"0.5 eV": 93, "0.75 eV": 53, "1 eV": 38, "1.25 eV": 26, "1.5 eV": 25, "2 eV": 31, "3 eV": 18, "5 eV": 5.3}, "colour_CIELAB": {"L*": 84, "a*": -2, "b*": 0, "C*": 2}, "sunlight_absorbed_by_an_opaque_piece_percent": 33, "daylight_through_a_10_nm_film_percent": 14, "width_of_hyperbolic_range_eV": 0.0, "absorption_of_a_small_sphere_in_water_um2_per_um3": {"400 to 700 nm": 10, "700 to 1350 nm": 4.8}, "mean_interband_ε2_from_800_to_2500_nm": 42}, "structure": {"cell": {"a": 4.279, "b": 9.83, "c": 12.688}, "sites": [["Ca", "2a", 0, 0, 0], ["Ca", "4i", 0, 0, 0.3109], ["Zn", "4h", 0, 0.2049, 0.5], ["Ga", "2d", 0.5, 0, 0.5], ["Ga", "8l", 0, 0.2783, 0.1438], ["Ga", "8l", 0, 0.3702, 0.341]], "relaxed_in": "r²SCAN", "starting_structure": "a calculated one from the Alexandria database"}, "ground_state": {"method": "r²SCAN", "program": "dft", "energy_above_hull_meV_per_atom": 50, "magnetic_order": "none"}, "notes_on_the_results": {"notes": ["The free electrons' plasma energy is 5.01 eV (5.4 along a, 4.6 along b and 5.0 along c). The plasmon is given for light polarised along a, where the crystal conducts best. That polarisation's ε₁ first rises through zero at 1.50 eV, but with an ε₂ of 19 that is too damped to count as a plasmon. The lowest zero that is sharp, or has little loss, is the plasmon at 13.39 eV.", "Up to 8 eV, the mean ε₂ of the transitions between bands has a local peak of 32 at 2.1 eV. For light polarised along a, the ε₂ of the transitions between bands is already over 1 at 0.3 eV, the lowest energy that is looked at, so no onset is given. A clear window, in which it stays under 1 just above the plasmon, is looked for only where the plasmon lies under 5 eV.", "At 633 nm, by axis, ε is 13 + 29i along a, −7.6 + 22i along b and −4.7 + 39i along c. Depending on the polarisation, it reflects 55% along a, 63% along b and 66% along c, a contrast of 10 points by the unrounded values.", "The absorption of a small sphere of it in water has no strong, clear peak between 0.5 and 5 eV, but rises to 84 μm² per μm³ by 5 eV. The sphere's plasmon needs ε₁ near −3.5 and a small ε₂.", "From 1.32 eV to 2.17 eV, ε₁ is negative for one polarisation and positive for another. But to count as hyperbolic it has to be larger in size than ε₂ in both, and no such range is 0.05 eV wide. Within that stretch it comes nearest at 1.80 eV, where ε is 8.8 + 21i along a, −9.8 + 23i along b and 1.0 + 40i along c."]}, "run_times": {"this_property": ["r²SCAN single point with independent-particle optics (14 atoms, 288 k-points, 144-point k-mesh for the optics, 181 bands, k·p interpolation between the k-points): 49 s on 16 vCPUs (AMD EPYC)."]}}